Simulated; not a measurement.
{"formula": "ZrPt2Zn", "space_group": "Fm-3m", "property": "orbital make-up of the electronic states", "method": {"name": "r²SCAN, with Löwdin's projections of the states", "program": "our DFT code", "known_error": "In our tests on 61 crystals, our DFT code and VASP agreed within 0.05 eV on a centre and 1 point on a share nine times in ten, but another choice of orbitals often changes a share by 10 to 60% of itself, and typically moves a centre by 0.1 eV, or by 0.3 for an early metal's d and 0.7 for a metal's p."}, "notes": ["Our DFT code projects the states on free atoms' orbitals, made orthogonal by Löwdin's method, and our own script averages over energy, so counts and shares are approximate.", "A shell's centre is the mean energy of the middle 80% of its filled states, over all its element's atoms, and its marks are the means around their 10% and 90% points. Its count includes its share of the bonds, so a formally empty shell has one too.", "In our tests against measurement (in arXiv:1505.05245 and arXiv:2007.11150), r²SCAN put the d states of Zn and Cd 1.6 to 3.2 eV too high.", "Energies are from the Fermi level, and states are counted down to −12 eV, or −17 for Zr 4d and Zn 3d. A shell may have gaps between its marks, so its centre is a mean and needn't be a level. Weight in a distant band can pull a mark far out, and the centre too.", "Densities of states are of both spins, and are converged to about 5%, except beside narrow peaks and in dips. Those at the Fermi level are averaged over about 0.1 eV, so beside a steep edge they take in its tail.", "The rest of the states lies in shells that aren't named, such as most elements' outer s, or in no orbital, as between the atoms. Most metals' empty p shells aren't projected on, so their neighbours' counts and shares take in part of that weight.", "These states are calculated without spin–orbit coupling, which would split Pt 5d."], "values": {"filled_shells": {"Zr 4d": {"electrons_per_atom": 3.1, "centre_eV": -3.48, "lower_mark_eV": -6.2, "upper_mark_eV": -0.5}, "Pt 5d": {"electrons_per_atom": 9.0, "centre_eV": -3.72, "lower_mark_eV": -5.5, "upper_mark_eV": -2.0}, "Zn 3d": {"electrons_per_atom": 10.0, "centre_eV": -7.5, "lower_mark_eV": -7.7, "upper_mark_eV": -6.8}}, "states_at_the_fermi_level_per_eV_per_atom": 0.46, "mean_states_per_eV_per_atom_in_ranges_from_the_fermi_level": {"−1.5 to 0 eV": 0.41, "−0.3 to 0 eV": 0.48, "0 to 0.3 eV": 0.46, "0 to 1.5 eV": 0.45}, "shares_at_the_fermi_level_percent": {"Zr 4d": 37, "Pt 5d": 33, "the rest": 30}, "states_at_the_fermi_level_per_eV_per_atom_of_its_element": {"Zr 4d": 0.68, "Pt 5d": 0.31, "Zn 3d": 0.006}}, "structure": {"cell": {"a": 6.424}, "sites": [["Zr", "4a", 0, 0, 0], ["Pt", "8c", 0.25, 0.25, 0.25], ["Zn", "4b", 0.5, 0.5, 0.5]], "relaxed_in": "r²SCAN", "starting_structure": "a calculated one from the Materials Project"}, "ground_state": {"method": "r²SCAN", "program": "our DFT code", "energy_above_hull_meV_per_atom": 79, "magnetic_order": "none"}, "notes_on_the_results": {"notes": ["Within 1.5 eV of the Fermi level the density of states, per eV and atom and averaged over about 0.1 eV, is highest (0.83) at −0.70 eV. It stays above half of that from −0.88 to +0.97 eV. Within 1.5 eV of the Fermi level it is lowest (0.14) at −1.05 eV.", "The remaining notes are on the crystal's structure and ground state.", "The crystal lies 79 meV per atom above another structure of this formula, one from OQMD in space group Pmmn."]}, "run_times": {"this_property": ["Our DFT code, r²SCAN single point with density of states (4 atoms, 10×10×10 k-mesh, 18×18×18 k-mesh for the density of states): 16 s on 4 vCPUs (Intel Xeon)."]}}